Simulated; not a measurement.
{"material": "amorphous ZnZrO₃ on 4H-SiC", "family": "amorphous insulators on GaN and silicon carbide", "design": {"channel": "4H-SiC", "host": "Zr", "guest": "Zn", "share": 0.5, "nitrogen": 0}, "what": "one periodic stack of amorphous ZnZrO₃ and 4H-SiC(0001), with two interfaces", "formula": "Zn21Zr21C120H24O75Si120", "method": "Quenched from the melt with the learned potential PET-MAD, and partly relaxed in r²SCAN with the channel's inner planes held. The barriers use this stack's line-up, HSE06 edges for the channel, and dielectric-dependent PBE0 edges for the vibrating glass. The channel is two mirrored halves, whose backs are capped with hydrogen and face each other across a gap.", "check_against_measurements": {"summary": "Barriers for holes were compared with 18 photoemission values from three groups, mostly of simple oxides on GaN. A change of insulator within one group's values was 0.63 eV off, against 1.03 eV for predicting no change, but among the metal oxides alone it was hardly better than predicting no change. Barriers for electrons failed the same check (1.6 eV off, no better than no change), and oxynitrides, the interface's own dipole and the other properties are unchecked.", "properties": {"barrier for holes": {"bar": "missed, with an error in a change of 0.63 eV, where 0.5 was allowed and predicting no change gives 1.03", "least_change_taken_as_resolved": "0.65 eV"}}, "failed": {"barrier for electrons": "an error in a change of 1.63 eV, against a bar of 0.50 and 1.60 for predicting no change"}}, "known_limit": "Against 12 measured cases on GaN and SiC, ten of this method's conduction edges were within about 0.8 eV, as often high as low. MgO's was about 3 eV too low, and that of an oxide of Al and Ti 1.5 eV too high. So a change in the barrier for electrons between insulators was no better than predicting none.", "caveats": ["By our own rule, a cell is partly crystallised if its cations' strongest Bragg peak is over half a perfect crystal's. Glassy ones have 0.15 to 0.4 of it, and some lie between.", "The hybrid's gaps of these glasses can miss those of real films by about 2 eV either way. Silica's is 9.9 eV against a measured 8.9 (Afanas'ev and Stesmans, 2000), and MgO's barriers on GaN are 2.3 eV for holes and 0.1 for electrons, against a measured 1.2 and 2.8 (Supardan and colleagues, 2019)."], "quench_ps": 14.1, "partly_crystallised": false, "strongest_bragg_peak_of_the_cations": 0.183, "barriers_ev": {"electrons": 0.125, "holes": 1.805}, "r2scan_gap_at_one_k_point_ev": 0.058, "largest_force_left_ev_angstrom": 0.503, "structure_from_learned_potential": {"lattice_angstrom": [[9.228, 5.328, 0.0], [-9.228, 5.328, 0.0], [0.0, 0.0, 46.097]], "sites_fractional": [["Si", 0.9963, 0.497, 0.5935], ["Si", 0.1666, 0.8331, 0.594], ["Si", 0.0006, 0.9992, 0.5949], ["Si", 0.1632, 0.3299, 0.5966], ["Si", 0.3327, 0.6629, 0.5953], ["Si", 0.3334, 0.1649, 0.5944], ["Si", 0.5022, 0.4971, 0.5954], ["Si", 0.669, 0.8283, 0.5955], ["Si", 0.5021, 0.9981, 0.5936], ["Si", 0.671, 0.3346, 0.5935], ["Si", 0.8347, 0.6671, 0.5948], ["Si", 0.8346, 0.1636, 0.5951], ["C", 0.167, 0.6651, 0.5811], ["C", 0.3345, 0.9989, 0.5805], ["C", 0.1672, 0.1669, 0.5813], ["C", 0.3325, 0.4961, 0.5821], ["C", 0.5009, 0.8291, 0.5816], ["C", 0.5009, 0.3311, 0.581], ["C", 0.6667, 0.6638, 0.5809], ["C", 0.833, 0.9969, 0.5811], ["C", 0.6693, 0.166, 0.5805], ["C", 0.834, 0.5012, 0.5798], ["C", 0.0009, 0.8337, 0.5806], ["C", 0.9996, 0.3308, 0.5812], ["Si", 0.1668, 0.6665, 0.5401], ["Si", 0.3334, 1.0, 0.5398], ["Si", 0.1667, 0.167, 0.5403], ["Si", 0.3329, 0.499, 0.5406], ["Si", 0.5002, 0.8322, 0.5403], ["Si", 0.5, 0.333, 0.5401], ["Si", 0.6665, 0.6663, 0.5401], ["Si", 0.833, 0.9992, 0.5402], ["Si", 0.6674, 0.1667, 0.5399], ["Si", 0.8333, 0.5004, 0.5396], ["Si", 0.9999, 0.8334, 0.54], ["Si", 0.0, 0.3326, 0.5402], ["C", 0.1667, 0.5, 0.5263], ["C", 0.3333, 0.8333, 0.5263], ["C", 0.1667, 1.0, 0.5263], ["C", 0.3333, 0.3333, 0.5263], ["C", 0.5, 0.6667, 0.5263], ["C", 0.5, 0.1667, 0.5263], ["C", 0.6667, 0.5, 0.5263], ["C", 0.8333, 0.8333, 0.5263], ["C", 0.6667, 1.0, 0.5263], ["C", 0.8333, 0.3333, 0.5263], ["C", 0.0, 0.6667, 0.5263], ["C", 0.0, 0.1667, 0.5263], ["Si", 0.1667, 0.5, 0.4852], ["Si", 0.3333, 0.8333, 0.4852], ["Si", 0.1667, 1.0, 0.4852], ["Si", 0.3333, 0.3333, 0.4852], ["Si", 0.5, 0.6667, 0.4852], ["Si", 0.5, 0.1667, 0.4852], ["Si", 0.6667, 0.5, 0.4852], ["Si", 0.8333, 0.8333, 0.4852], ["Si", 0.6667, 1.0, 0.4852], ["Si", 0.8333, 0.3333, 0.4852], ["Si", 0.0, 0.6667, 0.4852], ["Si", 0.0, 0.1667, 0.4852], ["C", 0.1667, 0.6667, 0.4716], ["C", 0.3333, 0.0, 0.4716], ["C", 0.1667, 0.1667, 0.4716], ["C", 0.3333, 0.5, 0.4716], ["C", 0.5, 0.8333, 0.4716], ["C", 0.5, 0.3333, 0.4716], ["C", 0.6667, 0.6667, 0.4716], ["C", 0.8333, 0.0, 0.4716], ["C", 0.6667, 0.1667, 0.4716], ["C", 0.8333, 0.5, 0.4716], ["C", 0.0, 0.8333, 0.4716], ["C", 0.0, 0.3333, 0.4716], ["Si", 0.1667, 0.6667, 0.4306], ["Si", 0.3333, 0.0, 0.4306], ["Si", 0.1667, 0.1667, 0.4306], ["Si", 0.3333, 0.5, 0.4306], ["Si", 0.5, 0.8333, 0.4306], ["Si", 0.5, 0.3333, 0.4306], ["Si", 0.6667, 0.6667, 0.4306], ["Si", 0.8333, 0.0, 0.4306], ["Si", 0.6667, 0.1667, 0.4306], ["Si", 0.8333, 0.5, 0.4306], ["Si", 0.0, 0.8333, 0.4306], ["Si", 0.0, 0.3333, 0.4306], ["C", 1.0, 0.5, 0.4171], ["C", 0.1667, 0.8333, 0.4171], ["C", 0.0, 0.0, 0.4171], ["C", 0.1667, 0.3333, 0.4171], ["C", 0.3333, 0.6667, 0.4171], ["C", 0.3333, 0.1667, 0.4171], ["C", 0.5, 0.5, 0.4171], ["C", 0.6667, 0.8333, 0.4171], ["C", 0.5, 1.0, 0.4171], ["C", 0.6667, 0.3333, 0.4171], ["C", 0.8333, 0.6667, 0.4171], ["C", 0.8333, 0.1667, 0.4171], ["Si", 1.0, 0.5, 0.376], ["Si", 0.1667, 0.8333, 0.376], ["Si", 0.0, 0.0, 0.376], ["Si", 0.1667, 0.3333, 0.376], ["Si", 0.3333, 0.6667, 0.376], ["Si", 0.3333, 0.1667, 0.376], ["Si", 0.5, 0.5, 0.376], ["Si", 0.6667, 0.8333, 0.376], ["Si", 0.5, 1.0, 0.376], ["Si", 0.6667, 0.3333, 0.376], ["Si", 0.8333, 0.6667, 0.376], ["Si", 0.8333, 0.1667, 0.376], ["C", 0.1667, 0.6667, 0.3623], ["C", 0.3333, 0.0, 0.3623], ["C", 0.1667, 0.1667, 0.3623], ["C", 0.3333, 0.5, 0.3623], ["C", 0.5, 0.8333, 0.3623], ["C", 0.5, 0.3333, 0.3623], ["C", 0.6667, 0.6667, 0.3623], ["C", 0.8333, 0.0, 0.3623], ["C", 0.6667, 0.1667, 0.3623], ["C", 0.8333, 0.5, 0.3623], ["C", 0.0, 0.8333, 0.3623], ["C", 0.0, 0.3333, 0.3623], ["H", 0.1667, 0.6667, 0.3391], ["H", 0.3333, 0.0, 0.3391], ["H", 0.1667, 0.1667, 0.3391], ["H", 0.3333, 0.5, 0.3391], ["H", 0.5, 0.8333, 0.3391], ["H", 0.5, 0.3333, 0.3391], ["H", 0.6667, 0.6667, 0.3391], ["H", 0.8333, 0.0, 0.3391], ["H", 0.6667, 0.1667, 0.3391], ["H", 0.8333, 0.5, 0.3391], ["H", 0.0, 0.8333, 0.3391], ["H", 0.0, 0.3333, 0.3391], ["Si", 0.0029, 0.5061, 0.0009], ["Si", 0.1695, 0.8413, 0.9992], ["Si", 0.0001, 0.0065, 0.9985], ["Si", 0.1666, 0.3388, 0.9982], ["Si", 0.3347, 0.6727, 0.999], ["Si", 0.3384, 0.1745, 0.9997], ["Si", 0.4992, 0.5065, 0.9991], ["Si", 0.6697, 0.8378, 0.001], ["Si", 0.5003, 0.0067, 0.0009], ["Si", 0.6703, 0.3411, 0.999], ["Si", 0.8369, 0.6692, 0.9986], ["Si", 0.8289, 0.1664, 0.0008], ["C", 0.1701, 0.6739, 0.0136], ["C", 0.3348, 0.0065, 0.0142], ["C", 0.1686, 0.172, 0.0123], ["C", 0.3324, 0.5042, 0.013], ["C", 0.5014, 0.8383, 0.0136], ["C", 0.5033, 0.3411, 0.0133], ["C", 0.6686, 0.6693, 0.013], ["C", 0.8348, 0.0038, 0.0146], ["C", 0.6665, 0.173, 0.0139], ["C", 0.8348, 0.5043, 0.0139], ["C", 0.0005, 0.8386, 0.0127], ["C", 0.9994, 0.3349, 0.0133], ["Si", 0.1675, 0.6682, 0.0543], ["Si", 0.3333, 0.0011, 0.0546], ["Si", 0.1669, 0.1676, 0.0538], ["Si", 0.3329, 0.5005, 0.054], ["Si", 0.4999, 0.8339, 0.0545], ["Si", 0.5008, 0.3348, 0.0542], ["Si", 0.6671, 0.6667, 0.0541], ["Si", 0.8339, 0.0005, 0.0548], ["Si", 0.6667, 0.1681, 0.0546], ["Si", 0.8332, 0.5007, 0.0545], ["Si", 0.9999, 0.8342, 0.0538], ["Si", 0.0001, 0.3333, 0.0543], ["C", 0.1667, 0.5, 0.0682], ["C", 0.3333, 0.8333, 0.0682], ["C", 0.1667, 1.0, 0.0682], ["C", 0.3333, 0.3333, 0.0682], ["C", 0.5, 0.6667, 0.0682], ["C", 0.5, 0.1667, 0.0682], ["C", 0.6667, 0.5, 0.0682], ["C", 0.8333, 0.8333, 0.0682], ["C", 0.6667, 1.0, 0.0682], ["C", 0.8333, 0.3333, 0.0682], ["C", 0.0, 0.6667, 0.0682], ["C", 0.0, 0.1667, 0.0682], ["Si", 0.1667, 0.5, 0.1092], ["Si", 0.3333, 0.8333, 0.1092], ["Si", 0.1667, 1.0, 0.1092], ["Si", 0.3333, 0.3333, 0.1092], ["Si", 0.5, 0.6667, 0.1092], ["Si", 0.5, 0.1667, 0.1092], ["Si", 0.6667, 0.5, 0.1092], ["Si", 0.8333, 0.8333, 0.1092], ["Si", 0.6667, 1.0, 0.1092], ["Si", 0.8333, 0.3333, 0.1092], ["Si", 0.0, 0.6667, 0.1092], ["Si", 0.0, 0.1667, 0.1092], ["C", 0.1667, 0.6667, 0.1229], ["C", 0.3333, 0.0, 0.1229], ["C", 0.1667, 0.1667, 0.1229], ["C", 0.3333, 0.5, 0.1229], ["C", 0.5, 0.8333, 0.1229], ["C", 0.5, 0.3333, 0.1229], ["C", 0.6667, 0.6667, 0.1229], ["C", 0.8333, 0.0, 0.1229], ["C", 0.6667, 0.1667, 0.1229], ["C", 0.8333, 0.5, 0.1229], ["C", 0.0, 0.8333, 0.1229], ["C", 0.0, 0.3333, 0.1229], ["Si", 0.1667, 0.6667, 0.1639], ["Si", 0.3333, 0.0, 0.1639], ["Si", 0.1667, 0.1667, 0.1639], ["Si", 0.3333, 0.5, 0.1639], ["Si", 0.5, 0.8333, 0.1639], ["Si", 0.5, 0.3333, 0.1639], ["Si", 0.6667, 0.6667, 0.1639], ["Si", 0.8333, 0.0, 0.1639], ["Si", 0.6667, 0.1667, 0.1639], ["Si", 0.8333, 0.5, 0.1639], ["Si", 0.0, 0.8333, 0.1639], ["Si", 0.0, 0.3333, 0.1639], ["C", 1.0, 0.5, 0.1774], ["C", 0.1667, 0.8333, 0.1774], ["C", 0.0, 0.0, 0.1774], ["C", 0.1667, 0.3333, 0.1774], ["C", 0.3333, 0.6667, 0.1774], ["C", 0.3333, 0.1667, 0.1774], ["C", 0.5, 0.5, 0.1774], ["C", 0.6667, 0.8333, 0.1774], ["C", 0.5, 1.0, 0.1774], ["C", 0.6667, 0.3333, 0.1774], ["C", 0.8333, 0.6667, 0.1774], ["C", 0.8333, 0.1667, 0.1774], ["Si", 1.0, 0.5, 0.2185], ["Si", 0.1667, 0.8333, 0.2185], ["Si", 0.0, 0.0, 0.2185], ["Si", 0.1667, 0.3333, 0.2185], ["Si", 0.3333, 0.6667, 0.2185], ["Si", 0.3333, 0.1667, 0.2185], ["Si", 0.5, 0.5, 0.2185], ["Si", 0.6667, 0.8333, 0.2185], ["Si", 0.5, 1.0, 0.2185], ["Si", 0.6667, 0.3333, 0.2185], ["Si", 0.8333, 0.6667, 0.2185], ["Si", 0.8333, 0.1667, 0.2185], ["C", 0.1667, 0.6667, 0.2322], ["C", 0.3333, 0.0, 0.2322], ["C", 0.1667, 0.1667, 0.2322], ["C", 0.3333, 0.5, 0.2322], ["C", 0.5, 0.8333, 0.2322], ["C", 0.5, 0.3333, 0.2322], ["C", 0.6667, 0.6667, 0.2322], ["C", 0.8333, 0.0, 0.2322], ["C", 0.6667, 0.1667, 0.2322], ["C", 0.8333, 0.5, 0.2322], ["C", 0.0, 0.8333, 0.2322], ["C", 0.0, 0.3333, 0.2322], ["H", 0.1667, 0.6667, 0.2554], ["H", 0.3333, 0.0, 0.2554], ["H", 0.1667, 0.1667, 0.2554], ["H", 0.3333, 0.5, 0.2554], ["H", 0.5, 0.8333, 0.2554], ["H", 0.5, 0.3333, 0.2554], ["H", 0.6667, 0.6667, 0.2554], ["H", 0.8333, 0.0, 0.2554], ["H", 0.6667, 0.1667, 0.2554], ["H", 0.8333, 0.5, 0.2554], ["H", 0.0, 0.8333, 0.2554], ["H", 0.0, 0.3333, 0.2554], ["O", 0.1661, 0.835, 0.6295], ["Zr", 0.8341, 0.4449, 0.6635], ["O", 0.9347, 0.9224, 0.8399], ["O", 0.9898, 0.0153, 0.9632], ["O", 0.6324, 0.4364, 0.7706], ["O", 0.4766, 0.9781, 0.7365], ["O", 0.595, 0.6997, 0.8583], ["O", 0.6795, 0.3401, 0.6288], ["O", 0.5789, 0.9696, 0.6857], ["O", 0.024, 0.6374, 0.904], ["O", 0.1474, 0.1422, 0.6853], ["O", 0.485, 0.9461, 0.8509], ["O", 0.2485, 0.3171, 0.8564], ["Zn", 0.0774, 0.0547, 0.7813], ["O", 0.9385, 0.021, 0.7512], ["Zr", 0.3758, 0.5925, 0.9267], ["O", 0.5088, 0.4111, 0.8218], ["O", 0.8403, 0.1563, 0.6305], ["Zn", 0.1932, 0.7919, 0.6986], ["O", 0.3869, 0.4264, 0.6846], ["O", 0.1561, 0.3389, 0.9626], ["Zr", 0.6181, 0.95, 0.9372], ["O", 0.8118, 0.0896, 0.8568], ["O", 0.5119, 0.0009, 0.6286], ["Zr", 0.3188, 0.9684, 0.7607], ["Zr", 0.9178, 0.005, 0.8787], ["Zn", 0.7624, 0.9124, 0.7708], ["Zr", 0.6711, 0.082, 0.831], ["O", 0.8337, 0.6707, 0.6297], ["O", 0.8547, 0.8238, 0.9016], ["O", 0.8523, 0.9983, 0.6804], ["Zn", 0.7361, 0.7867, 0.8265], ["Zn", 0.0174, 0.4715, 0.7833], ["O", 0.2082, 0.2468, 0.7927], ["Zn", 0.4551, 0.7499, 0.7909], ["O", 0.3135, 0.9852, 0.6818], ["O", 0.3153, 0.1613, 0.7442], ["Zr", 0.4096, 0.2937, 0.7812], ["O", 0.0389, 0.6054, 0.6813], ["Zn", 0.5465, 0.4204, 0.6675], ["O", 0.1842, 0.8633, 0.9646], ["Zr", 0.9746, 0.7075, 0.7591], ["O", 0.8091, 0.1465, 0.9656], ["Zn", 0.0899, 0.5052, 0.7126], ["O", 0.6758, 0.8422, 0.9658], ["O", 0.5633, 0.7657, 0.7542], ["Zr", 0.4132, 0.497, 0.846], ["Zn", 0.506, 0.8062, 0.8757], ["O", 0.01, 0.0044, 0.6301], ["Zr", 0.27, 0.3029, 0.7161], ["O", 0.6228, 0.7198, 0.6984], ["Zn", 0.3304, 0.9257, 0.8226], ["O", 0.3428, 0.6751, 0.9637], ["O", 0.6778, 0.825, 0.6312], ["Zr", 0.5031, 0.8076, 0.7128], ["O", 0.3264, 0.8221, 0.7874], ["O", 0.2965, 0.6795, 0.7053], ["O", 0.66, 0.9263, 0.8037], ["O", 0.8298, 0.7118, 0.7327], ["Zn", 0.8679, 0.8339, 0.9425], ["O", 0.1871, 0.935, 0.904], ["O", 0.9318, 0.5897, 0.7976], ["O", 0.1691, 0.8031, 0.8463], ["Zr", 0.987, 0.2017, 0.6682], ["Zn", 0.9458, 0.9462, 0.7142], ["O", 0.739, 0.712, 0.7874], ["Zn", 0.1596, 0.6629, 0.6474], ["O", 0.9852, 0.8468, 0.6817], ["O", 0.4892, 0.5067, 0.9633], ["O", 0.1534, 0.3283, 0.6327], ["O", 0.3204, 0.6508, 0.6312], ["Zn", 0.1584, 0.3896, 0.8013], ["O", 0.1065, 0.3356, 0.708], ["Zr", 0.9787, 0.2098, 0.9358], ["O", 0.7182, 0.2846, 0.8217], ["Zn", 0.334, 0.4935, 0.6504], ["O", 0.5028, 0.0141, 0.9654], ["O", 0.4029, 0.1099, 0.7966], ["O", 0.4107, 0.4455, 0.7478], ["O", 0.5599, 0.7615, 0.9156], ["Zr", 0.7814, 0.7594, 0.6655], ["Zn", 0.9996, 0.7843, 0.8278], ["Zr", 0.5259, 0.375, 0.9349], ["O", 0.6762, 0.355, 0.9632], ["O", 0.006, 0.5444, 0.7457], ["Zn", 0.5113, 0.0959, 0.7026], ["O", 0.0058, 0.5138, 0.9664], ["Zn", 0.7471, 0.6408, 0.883], ["O", 0.1467, 0.845, 0.7347], ["Zr", 0.6299, 0.6117, 0.7491], ["O", 0.59, 0.2706, 0.6812], ["O", 0.413, 0.4464, 0.9075], ["Zr", 0.3281, 0.0111, 0.9356], ["Zr", 0.8886, 0.4982, 0.9317], ["O", 0.3559, 0.5688, 0.8123], ["O", 0.9855, 0.4962, 0.6287], ["O", 0.5001, 0.4949, 0.6307], ["Zr", 0.2083, 0.776, 0.8869], ["O", 0.3604, 0.1861, 0.9644], ["O", 0.4252, 0.9131, 0.9135], ["Zr", 0.7257, 0.4696, 0.813], ["O", 0.7059, 0.4886, 0.911], ["O", 0.8429, 0.6649, 0.9631], ["Zn", 0.5028, 0.1534, 0.6475], ["O", 0.7405, 0.5591, 0.6796], ["Zr", 0.1617, 0.9962, 0.6587], ["Zn", 0.2763, 0.2374, 0.8909], ["O", 0.0925, 0.8863, 0.7879], ["O", 0.8009, 0.6189, 0.8446], ["O", 0.93, 0.3461, 0.9184], ["O", 0.7964, 0.0411, 0.9136], ["O", 0.4182, 0.2002, 0.91], ["O", 0.0777, 0.1545, 0.9038], ["Zn", 0.6719, 0.9889, 0.6505], ["O", 0.8784, 0.3021, 0.6804], ["O", 0.332, 0.1558, 0.6301], ["O", 0.3036, 0.6389, 0.8888]]}, "structure_after_r2scan": {"lattice_angstrom": [[9.228, 5.328, 0.0], [-9.228, 5.328, 0.0], [0.0, 0.0, 46.097]], "sites_fractional": [["Si", 0.9948, 0.4953, 0.5936], ["Si", 0.1657, 0.8317, 0.5941], ["Si", 0.9992, 0.9967, 0.5947], ["Si", 0.1618, 0.329, 0.5961], ["Si", 0.3318, 0.6624, 0.5953], ["Si", 0.3317, 0.163, 0.5946], ["Si", 0.5016, 0.4959, 0.5953], ["Si", 0.6674, 0.8269, 0.595], ["Si", 0.5012, 0.997, 0.5938], ["Si", 0.67, 0.3331, 0.5935], ["Si", 0.8347, 0.6656, 0.5938], ["Si", 0.8336, 0.1622, 0.5947], ["C", 0.1655, 0.6636, 0.5814], ["C", 0.3333, 0.9973, 0.5808], ["C", 0.1656, 0.1652, 0.5816], ["C", 0.332, 0.4954, 0.5822], ["C", 0.4997, 0.8283, 0.5817], ["C", 0.4996, 0.3293, 0.5813], ["C", 0.6658, 0.6622, 0.5808], ["C", 0.832, 0.9953, 0.581], ["C", 0.6681, 0.1646, 0.5806], ["C", 0.8327, 0.4991, 0.5798], ["C", 0.0004, 0.832, 0.5803], ["C", 0.9984, 0.33, 0.5811], ["Si", 0.1667, 0.6664, 0.5402], ["Si", 0.3334, 0.9998, 0.54], ["Si", 0.1666, 0.1669, 0.5404], ["Si", 0.333, 0.4991, 0.5406], ["Si", 0.5001, 0.8323, 0.5403], ["Si", 0.4999, 0.3328, 0.5402], ["Si", 0.6665, 0.6661, 0.5401], ["Si", 0.8331, 0.9991, 0.5402], ["Si", 0.6674, 0.1666, 0.5399], ["Si", 0.8333, 0.5001, 0.5395], ["Si", 0.0002, 0.8335, 0.5398], ["Si", 0.9999, 0.3326, 0.5401], ["C", 0.1667, 0.5, 0.5263], ["C", 0.3333, 0.8333, 0.5263], ["C", 0.1667, 1.0, 0.5263], ["C", 0.3333, 0.3333, 0.5263], ["C", 0.5, 0.6667, 0.5263], ["C", 0.5, 0.1667, 0.5263], ["C", 0.6667, 0.5, 0.5263], ["C", 0.8333, 0.8333, 0.5263], ["C", 0.6667, 1.0, 0.5263], ["C", 0.8333, 0.3333, 0.5263], ["C", 0.0, 0.6667, 0.5263], ["C", 0.0, 0.1667, 0.5263], ["Si", 0.1667, 0.5, 0.4852], ["Si", 0.3333, 0.8333, 0.4852], ["Si", 0.1667, 1.0, 0.4852], ["Si", 0.3333, 0.3333, 0.4852], ["Si", 0.5, 0.6667, 0.4852], ["Si", 0.5, 0.1667, 0.4852], ["Si", 0.6667, 0.5, 0.4852], ["Si", 0.8333, 0.8333, 0.4852], ["Si", 0.6667, 1.0, 0.4852], ["Si", 0.8333, 0.3333, 0.4852], ["Si", 0.0, 0.6667, 0.4852], ["Si", 0.0, 0.1667, 0.4852], ["C", 0.1667, 0.6667, 0.4716], ["C", 0.3333, 0.0, 0.4716], ["C", 0.1667, 0.1667, 0.4716], ["C", 0.3333, 0.5, 0.4716], ["C", 0.5, 0.8333, 0.4716], ["C", 0.5, 0.3333, 0.4716], ["C", 0.6667, 0.6667, 0.4716], ["C", 0.8333, 0.0, 0.4716], ["C", 0.6667, 0.1667, 0.4716], ["C", 0.8333, 0.5, 0.4716], ["C", 0.0, 0.8333, 0.4716], ["C", 0.0, 0.3333, 0.4716], ["Si", 0.1667, 0.6667, 0.4306], ["Si", 0.3333, 0.0, 0.4306], ["Si", 0.1667, 0.1667, 0.4306], ["Si", 0.3333, 0.5, 0.4306], ["Si", 0.5, 0.8333, 0.4306], ["Si", 0.5, 0.3333, 0.4306], ["Si", 0.6667, 0.6667, 0.4306], ["Si", 0.8333, 0.0, 0.4306], ["Si", 0.6667, 0.1667, 0.4306], ["Si", 0.8333, 0.5, 0.4306], ["Si", 0.0, 0.8333, 0.4306], ["Si", 0.0, 0.3333, 0.4306], ["C", 1.0, 0.5, 0.4171], ["C", 0.1667, 0.8333, 0.4171], ["C", 0.0, 0.0, 0.4171], ["C", 0.1667, 0.3333, 0.4171], ["C", 0.3333, 0.6667, 0.4171], ["C", 0.3333, 0.1667, 0.4171], ["C", 0.5, 0.5, 0.4171], ["C", 0.6667, 0.8333, 0.4171], ["C", 0.5, 1.0, 0.4171], ["C", 0.6667, 0.3333, 0.4171], ["C", 0.8333, 0.6667, 0.4171], ["C", 0.8333, 0.1667, 0.4171], ["Si", 1.0, 0.5, 0.376], ["Si", 0.1667, 0.8333, 0.376], ["Si", 0.0, 0.0, 0.376], ["Si", 0.1667, 0.3333, 0.376], ["Si", 0.3333, 0.6667, 0.376], ["Si", 0.3333, 0.1667, 0.376], ["Si", 0.5, 0.5, 0.376], ["Si", 0.6667, 0.8333, 0.376], ["Si", 0.5, 1.0, 0.376], ["Si", 0.6667, 0.3333, 0.376], ["Si", 0.8333, 0.6667, 0.376], ["Si", 0.8333, 0.1667, 0.376], ["C", 0.1667, 0.6667, 0.3623], ["C", 0.3333, 0.0, 0.3623], ["C", 0.1667, 0.1667, 0.3623], ["C", 0.3333, 0.5, 0.3623], ["C", 0.5, 0.8333, 0.3623], ["C", 0.5, 0.3333, 0.3623], ["C", 0.6667, 0.6667, 0.3623], ["C", 0.8333, 0.0, 0.3623], ["C", 0.6667, 0.1667, 0.3623], ["C", 0.8333, 0.5, 0.3623], ["C", 0.0, 0.8333, 0.3623], ["C", 0.0, 0.3333, 0.3623], ["H", 0.1667, 0.6667, 0.3391], ["H", 0.3333, 0.0, 0.3391], ["H", 0.1667, 0.1667, 0.3391], ["H", 0.3333, 0.5, 0.3391], ["H", 0.5, 0.8333, 0.3391], ["H", 0.5, 0.3333, 0.3391], ["H", 0.6667, 0.6667, 0.3391], ["H", 0.8333, 0.0, 0.3391], ["H", 0.6667, 0.1667, 0.3391], ["H", 0.8333, 0.5, 0.3391], ["H", 0.0, 0.8333, 0.3391], ["H", 0.0, 0.3333, 0.3391], ["Si", 0.0031, 0.5051, 0.0008], ["Si", 0.1705, 0.8396, 0.999], ["Si", 0.0004, 0.0049, 0.9985], ["Si", 0.1675, 0.3371, 0.9985], ["Si", 0.3347, 0.671, 0.9999], ["Si", 0.3383, 0.1704, 0.9998], ["Si", 0.4983, 0.5044, 0.9992], ["Si", 0.6705, 0.8354, 0.0015], ["Si", 0.4998, 0.0034, 0.0017], ["Si", 0.669, 0.3374, 0.9994], ["Si", 0.8357, 0.6658, 0.9985], ["Si", 0.8299, 0.1654, 0.0009], ["C", 0.1692, 0.6717, 0.0136], ["C", 0.3343, 0.0037, 0.0145], ["C", 0.1691, 0.1699, 0.0122], ["C", 0.3323, 0.5023, 0.0132], ["C", 0.502, 0.836, 0.0139], ["C", 0.5023, 0.3386, 0.013], ["C", 0.6678, 0.6664, 0.0131], ["C", 0.8353, 0.0024, 0.0146], ["C", 0.6665, 0.1704, 0.014], ["C", 0.8342, 0.5013, 0.0138], ["C", 0.0003, 0.8362, 0.0121], ["C", 0.9998, 0.334, 0.0131], ["Si", 0.1675, 0.6681, 0.0543], ["Si", 0.3333, 0.0007, 0.0548], ["Si", 0.1671, 0.1672, 0.0538], ["Si", 0.3331, 0.5002, 0.0542], ["Si", 0.5003, 0.8337, 0.0547], ["Si", 0.5008, 0.3347, 0.0542], ["Si", 0.6671, 0.6662, 0.0542], ["Si", 0.8343, 0.0006, 0.0548], ["Si", 0.6669, 0.1679, 0.0547], ["Si", 0.8333, 0.5004, 0.0544], ["Si", 0.0001, 0.834, 0.0537], ["Si", 0.0002, 0.3334, 0.0542], ["C", 0.1667, 0.5, 0.0682], ["C", 0.3333, 0.8333, 0.0682], ["C", 0.1667, 1.0, 0.0682], ["C", 0.3333, 0.3333, 0.0682], ["C", 0.5, 0.6667, 0.0682], ["C", 0.5, 0.1667, 0.0682], ["C", 0.6667, 0.5, 0.0682], ["C", 0.8333, 0.8333, 0.0682], ["C", 0.6667, 1.0, 0.0682], ["C", 0.8333, 0.3333, 0.0682], ["C", 0.0, 0.6667, 0.0682], ["C", 0.0, 0.1667, 0.0682], ["Si", 0.1667, 0.5, 0.1092], ["Si", 0.3333, 0.8333, 0.1092], ["Si", 0.1667, 1.0, 0.1092], ["Si", 0.3333, 0.3333, 0.1092], ["Si", 0.5, 0.6667, 0.1092], ["Si", 0.5, 0.1667, 0.1092], ["Si", 0.6667, 0.5, 0.1092], ["Si", 0.8333, 0.8333, 0.1092], ["Si", 0.6667, 1.0, 0.1092], ["Si", 0.8333, 0.3333, 0.1092], ["Si", 0.0, 0.6667, 0.1092], ["Si", 0.0, 0.1667, 0.1092], ["C", 0.1667, 0.6667, 0.1229], ["C", 0.3333, 0.0, 0.1229], ["C", 0.1667, 0.1667, 0.1229], ["C", 0.3333, 0.5, 0.1229], ["C", 0.5, 0.8333, 0.1229], ["C", 0.5, 0.3333, 0.1229], ["C", 0.6667, 0.6667, 0.1229], ["C", 0.8333, 0.0, 0.1229], ["C", 0.6667, 0.1667, 0.1229], ["C", 0.8333, 0.5, 0.1229], ["C", 0.0, 0.8333, 0.1229], ["C", 0.0, 0.3333, 0.1229], ["Si", 0.1667, 0.6667, 0.1639], ["Si", 0.3333, 0.0, 0.1639], ["Si", 0.1667, 0.1667, 0.1639], ["Si", 0.3333, 0.5, 0.1639], ["Si", 0.5, 0.8333, 0.1639], ["Si", 0.5, 0.3333, 0.1639], ["Si", 0.6667, 0.6667, 0.1639], ["Si", 0.8333, 0.0, 0.1639], ["Si", 0.6667, 0.1667, 0.1639], ["Si", 0.8333, 0.5, 0.1639], ["Si", 0.0, 0.8333, 0.1639], ["Si", 0.0, 0.3333, 0.1639], ["C", 1.0, 0.5, 0.1774], ["C", 0.1667, 0.8333, 0.1774], ["C", 0.0, 0.0, 0.1774], ["C", 0.1667, 0.3333, 0.1774], ["C", 0.3333, 0.6667, 0.1774], ["C", 0.3333, 0.1667, 0.1774], ["C", 0.5, 0.5, 0.1774], ["C", 0.6667, 0.8333, 0.1774], ["C", 0.5, 1.0, 0.1774], ["C", 0.6667, 0.3333, 0.1774], ["C", 0.8333, 0.6667, 0.1774], ["C", 0.8333, 0.1667, 0.1774], ["Si", 1.0, 0.5, 0.2185], ["Si", 0.1667, 0.8333, 0.2185], ["Si", 0.0, 0.0, 0.2185], ["Si", 0.1667, 0.3333, 0.2185], ["Si", 0.3333, 0.6667, 0.2185], ["Si", 0.3333, 0.1667, 0.2185], ["Si", 0.5, 0.5, 0.2185], ["Si", 0.6667, 0.8333, 0.2185], ["Si", 0.5, 1.0, 0.2185], ["Si", 0.6667, 0.3333, 0.2185], ["Si", 0.8333, 0.6667, 0.2185], ["Si", 0.8333, 0.1667, 0.2185], ["C", 0.1667, 0.6667, 0.2322], ["C", 0.3333, 0.0, 0.2322], ["C", 0.1667, 0.1667, 0.2322], ["C", 0.3333, 0.5, 0.2322], ["C", 0.5, 0.8333, 0.2322], ["C", 0.5, 0.3333, 0.2322], ["C", 0.6667, 0.6667, 0.2322], ["C", 0.8333, 0.0, 0.2322], ["C", 0.6667, 0.1667, 0.2322], ["C", 0.8333, 0.5, 0.2322], ["C", 0.0, 0.8333, 0.2322], ["C", 0.0, 0.3333, 0.2322], ["H", 0.1667, 0.6667, 0.2554], ["H", 0.3333, 0.0, 0.2554], ["H", 0.1667, 0.1667, 0.2554], ["H", 0.3333, 0.5, 0.2554], ["H", 0.5, 0.8333, 0.2554], ["H", 0.5, 0.3333, 0.2554], ["H", 0.6667, 0.6667, 0.2554], ["H", 0.8333, 0.0, 0.2554], ["H", 0.6667, 0.1667, 0.2554], ["H", 0.8333, 0.5, 0.2554], ["H", 0.0, 0.8333, 0.2554], ["H", 0.0, 0.3333, 0.2554], ["O", 0.1631, 0.832, 0.6299], ["Zr", 0.8319, 0.4409, 0.6635], ["O", 0.9184, 0.8975, 0.8417], ["O", 0.9896, 0.0151, 0.9629], ["O", 0.6226, 0.4235, 0.7708], ["O", 0.4843, 0.9794, 0.7374], ["O", 0.5667, 0.7392, 0.8571], ["O", 0.6793, 0.338, 0.6291], ["O", 0.5694, 0.9545, 0.6856], ["O", 0.9537, 0.5971, 0.8978], ["O", 0.1535, 0.1531, 0.6819], ["O", 0.4934, 0.9837, 0.8497], ["O", 0.2573, 0.3548, 0.8557], ["Zn", 0.083, 0.0621, 0.7711], ["O", 0.9119, 0.0032, 0.7494], ["Zr", 0.3797, 0.5977, 0.9283], ["O", 0.4844, 0.3869, 0.8201], ["O", 0.8384, 0.1536, 0.6302], ["Zn", 0.2021, 0.7845, 0.6972], ["O", 0.3894, 0.4412, 0.6851], ["O", 0.1596, 0.3366, 0.9626], ["Zr", 0.6304, 0.9611, 0.9389], ["O", 0.8164, 0.0906, 0.8568], ["O", 0.5102, 0.9995, 0.629], ["Zr", 0.321, 0.9658, 0.7605], ["Zr", 0.9059, 0.9907, 0.8799], ["Zn", 0.7478, 0.9192, 0.7717], ["Zr", 0.6822, 0.1002, 0.8312], ["O", 0.8381, 0.6696, 0.629], ["O", 0.847, 0.8108, 0.9029], ["O", 0.847, 0.9951, 0.678], ["Zn", 0.72, 0.7944, 0.8282], ["Zn", 0.0021, 0.4649, 0.795], ["O", 0.1885, 0.2447, 0.7911], ["Zn", 0.445, 0.7429, 0.7941], ["O", 0.3073, 0.9802, 0.6831], ["O", 0.2803, 0.1445, 0.7448], ["Zr", 0.3965, 0.2915, 0.7808], ["O", 0.0401, 0.5956, 0.6833], ["Zn", 0.5411, 0.4186, 0.6682], ["O", 0.1896, 0.8603, 0.9643], ["Zr", 0.9904, 0.6951, 0.7604], ["O", 0.8126, 0.1475, 0.9654], ["Zn", 0.094, 0.5033, 0.7165], ["O", 0.6794, 0.8378, 0.9662], ["O", 0.5545, 0.7575, 0.7575], ["Zr", 0.4634, 0.522, 0.8507], ["Zn", 0.4886, 0.841, 0.8794], ["O", 0.004, 0.9944, 0.6301], ["Zr", 0.2639, 0.301, 0.7143], ["O", 0.6547, 0.7389, 0.7057], ["Zn", 0.3368, 0.9378, 0.8235], ["O", 0.3416, 0.6743, 0.9646], ["O", 0.6736, 0.8198, 0.6309], ["Zr", 0.5057, 0.8054, 0.7151], ["O", 0.321, 0.8214, 0.7886], ["O", 0.301, 0.6716, 0.7079], ["O", 0.6596, 0.9349, 0.8051], ["O", 0.8346, 0.6885, 0.7377], ["Zn", 0.852, 0.8256, 0.9443], ["O", 0.183, 0.8963, 0.9056], ["O", 0.9315, 0.6056, 0.8036], ["O", 0.1653, 0.8046, 0.8445], ["Zr", 0.9829, 0.1981, 0.667], ["Zn", 0.8829, 0.9017, 0.7142], ["O", 0.7068, 0.6802, 0.7924], ["Zn", 0.1548, 0.6578, 0.6473], ["O", 0.9788, 0.8453, 0.6827], ["O", 0.4837, 0.5018, 0.963], ["O", 0.15, 0.327, 0.6324], ["O", 0.3186, 0.6505, 0.6313], ["Zn", 0.1892, 0.379, 0.818], ["O", 0.0992, 0.33, 0.7086], ["Zr", 0.9879, 0.2024, 0.9362], ["O", 0.7495, 0.3082, 0.818], ["Zn", 0.3313, 0.4907, 0.6493], ["O", 0.4994, 0.0068, 0.9661], ["O", 0.4001, 0.1108, 0.795], ["O", 0.4127, 0.4392, 0.7467], ["O", 0.5545, 0.7664, 0.9174], ["Zr", 0.7855, 0.7573, 0.6623], ["Zn", 0.0155, 0.8114, 0.8229], ["Zr", 0.5071, 0.3612, 0.9351], ["O", 0.671, 0.3453, 0.9632], ["O", 0.0198, 0.5195, 0.7548], ["Zn", 0.5105, 0.0881, 0.7016], ["O", 0.0035, 0.5129, 0.966], ["Zn", 0.7834, 0.6237, 0.8873], ["O", 0.157, 0.8177, 0.7353], ["Zr", 0.6286, 0.6086, 0.7509], ["O", 0.5816, 0.2672, 0.6819], ["O", 0.4223, 0.4584, 0.9044], ["Zr", 0.3343, 0.0027, 0.9349], ["Zr", 0.8651, 0.4663, 0.9339], ["O", 0.364, 0.5707, 0.8171], ["O", 0.9829, 0.4941, 0.629], ["O", 0.5006, 0.4941, 0.6308], ["Zr", 0.1501, 0.7298, 0.8844], ["O", 0.3604, 0.1766, 0.9642], ["O", 0.4807, 0.966, 0.9119], ["Zr", 0.7075, 0.4749, 0.8125], ["O", 0.684, 0.4503, 0.9118], ["O", 0.836, 0.6558, 0.963], ["Zn", 0.5027, 0.1553, 0.6468], ["O", 0.7374, 0.5588, 0.6788], ["Zr", 0.1574, 0.9924, 0.6589], ["Zn", 0.2724, 0.2517, 0.8881], ["O", 0.092, 0.8916, 0.7841], ["O", 0.6981, 0.5758, 0.8495], ["O", 0.9335, 0.3382, 0.9191], ["O", 0.8061, 0.0363, 0.9144], ["O", 0.386, 0.1881, 0.9096], ["O", 0.0769, 0.1473, 0.9015], ["Zn", 0.6688, 0.9848, 0.6504], ["O", 0.8693, 0.2944, 0.68], ["O", 0.3279, 0.1519, 0.6304], ["O", 0.2857, 0.6572, 0.8955]]}, "definitions": "The barrier for holes is the channel's valence edge less the insulator's, and that for electrons is the insulator's conduction edge less the channel's. By our own rule, the glass's valence edge passes over one filled level for every 20 anions, which in oxides usually puts it 0.2 to 0.7 eV under the highest, and with nitrogen can put it further. Its conduction edge passes over up to as many empty levels that are spread over fewer than ten atoms.", "run_times": ["r²SCAN and HSE06 on the channel's crystal (8 atoms): 8 s on 16 vCPUs (Intel Xeon).", "melt, quench and vibrations of the glass with PET-MAD, 6 runs (115 atoms): 921 to 3,405 s each on 4 vCPUs (AMD EPYC, Intel Xeon).", "r²SCAN relaxation of the glass in the DFT code, 6 runs (115 atoms): 281 to 724 s each on 16 vCPUs (Intel Xeon).", "levels of the glass in the DFT code, once with HSE06 and twice with dielectric-dependent PBE0, 6 runs (115 atoms): 456 to 703 s each on 16 vCPUs (Intel Xeon).", "melt and quench of the insulator on the channel with PET-MAD, 10 runs (285 atoms): 1,230 to 1,763 s each on 16 vCPUs (AMD EPYC).", "r²SCAN relaxation of the stack in the DFT code, 10 runs (381 atoms): 148 to 641 s each on 16 vCPUs (AMD EPYC, Intel Xeon)."]}